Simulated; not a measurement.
{"formula": "HfMn2Al5", "space_group": "I4/mmm", "property": "Bader charges", "method": {"name": "r²SCAN, with Bader's analysis of the density", "program": "our DFT code", "known_error": "In our tests on over 100 crystals, our DFT code's and VASP's mean charges of an element differed by 0.01 e in the median, and by about 0.3 e at most, in perchlorates, where our DFT code's match a calculation with all the electrons."}, "notes": ["Sites are numbered by element in the order of the structure's list, and are given only where an element's atoms differ by 0.05 e or more.", "A Bader charge is not an oxidation state: in a salt it's usually smaller, and in an alloy it also counts how the atoms share the space.", "Our own script averages the atoms' charges, and gives any maximum of the density on a bond between two like atoms of a non-metal or metalloid to those atoms.", "Electrons between the atoms, as in an electride, count as an atom's unless the density has a maximum there.", "The values leave out spin–orbit coupling.", "The remaining notes are on the crystal's structure and ground state.", "r²SCAN can give a metal moments that are too large, or that the real one lacks, and can choose the wrong order."], "values": {"mean_charges_e": {"Hf": 0.68, "Mn": -0.71, "Al": 0.15}, "charges_of_unlike_sites_e": {"Al1": -0.34, "Al2": 0.27}, "mean_basin_volumes_Å3": {"Hf": 17.0, "Mn": 16.4, "Al": 14.3}}, "structure": {"cell": {"a": 3.957, "c": 15.503}, "sites": [["Hf", "2a", 0, 0, 0], ["Mn", "4e", 0, 0, 0.2431], ["Al", "2b", 0, 0, 0.5], ["Al", "8g", 0, 0.5, 0.1375]], "relaxed_in": "r²SCAN", "starting_structure": "a calculated one from the Open Quantum Materials Database"}, "ground_state": {"method": "r²SCAN", "program": "our DFT code", "energy_above_hull_meV_per_atom": 0, "magnetic_order": "ferromagnetic"}, "run_times": {"this_property": ["Our DFT code, r²SCAN single point with Bader charges (8 atoms, 784 k-points, spin-polarised): 50 s on 4 vCPUs (AMD EPYC)."]}}